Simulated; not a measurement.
{"formula": "Ba2B10O17", "space_group": "P-1", "property": "Seebeck coefficient against doping and temperature", "of": {"carriers": "electrons"}, "method": {"name": "Boltzmann equation at a constant relaxation time, on r²SCAN's bands with spin–orbit coupling", "program": "The DFT code and BoltzTraP2 26.3.1", "known_error": "In our only tests with gaps over 1 eV in r²SCAN, on three oxides and TiCoSb, whose gaps reach 2.2 eV, it fell short of all 14 measured coefficients, typically by a third. Our checks add no k-points between the lines that a note describes, so a value can occasionally be off by several times what they show, above all where many bands cross near an edge, as in a supercell."}, "notes": ["Each mass is that of one parabolic band with as many electrons and the same conductivity or Seebeck coefficient.", "The values without an axis are for grains of all orientations side by side. In so low a symmetry the axes are the conductivity's principal ones, which are found anew at each doping and temperature.", "While one sign of carrier conducts, the coefficient depends on how the relaxation time changes with energy, and not on its length. The second set of values has scattering in proportion to the density of states, which in doped crystals missed measurements by more, nearly always falling short, and sometimes had the wrong sign.", "The highest power factor is sought among the dopings of 10¹⁷ to 10²¹ per cm³ that give the coefficient the carriers' own sign, and leave the Fermi level within 0.5 eV of the gap.", "Doping only moves the Fermi level in the static crystal's bands, which is crude at 10²¹ per cm³. Phonon drag and polarons are left out, and whether the crystal can be so doped or so heated isn't calculated.", "The remaining notes are on the crystal's structure and ground state.", "The gap in r²SCAN is typically 20 to 30% too narrow, by our tests."], "values": {"net_doping_per_cm3": [1e+18, 1e+19, 1e+20, 1e+21], "seebeck_coefficient_microvolt_per_K": {"300 K": [-431, -238, -86, -59], "600 K": [-586, -390, -210, -94], "900 K": [-678, -480, -288, -127]}, "seebeck_coefficient_with_scattering_by_density_of_states_microvolt_per_K": {"300 K": [-383, -189, null, 119], "600 K": [-509, -312, -122, 45], "900 K": [-588, -390, -194, -11]}, "seebeck_coefficient_by_axis_microvolt_per_K": {"best conducting": {"300 K": [-435, -242, -94, -53], "600 K": [-590, -394, -213, -90], "900 K": [-679, -481, -288, -124]}, "second": {"300 K": [-434, -240, -83, -45], "600 K": [-580, -384, -202, -85], "900 K": [-668, -471, -278, -117]}, "third": {"300 K": [-423, -229, -76, -87], "600 K": [-587, -391, -215, -113], "900 K": [-688, -490, -299, -143]}}, "conductivity_over_relaxation_time_1e18_per_ohm_m_s": {"300 K": [0.038, 0.37, 2.3, 5.3], "600 K": [0.013, 0.13, 1.0, 4.5], "900 K": [0.0064, 0.064, 0.59, 3.7]}, "conductivity_over_relaxation_time_by_axis_1e18_per_ohm_m_s": {"best conducting": {"300 K": [0.046, 0.44, 2.9, 7.4], "600 K": [0.016, 0.16, 1.3, 5.8], "900 K": [0.0081, 0.08, 0.74, 4.6]}, "second": {"300 K": [0.038, 0.37, 2.4, 4.6], "600 K": [0.013, 0.13, 1.0, 4.1], "900 K": [0.0061, 0.061, 0.56, 3.3]}, "third": {"300 K": [0.031, 0.3, 1.7, 3.9], "600 K": [0.01, 0.099, 0.8, 3.6], "900 K": [0.0051, 0.051, 0.47, 3.1]}}, "fermi_level_above_the_conduction_band_bottom_eV": {"300 K": [-0.07, 0.0, 0.08, 0.18], "600 K": [-0.24, -0.12, 0.01, 0.15], "900 K": [-0.45, -0.27, -0.09, 0.11]}, "conductivity_mass_in_electron_masses": {"300 K": [0.73, 0.76, 1.2, 5.3], "600 K": [2.1, 2.2, 2.7, 6.3], "900 K": [4.4, 4.4, 4.8, 7.7]}, "seebeck_mass_in_electron_masses": {"300 K": [0.62, 0.61, 0.65, 2.0], "600 K": [1.0, 1.0, 1.1, 1.7], "900 K": [1.4, 1.4, 1.4, 1.6]}, "highest_power_factor_over_relaxation_time_1e10_W_per_m_K2_s": {"300 K": 2.4, "600 K": 4.9, "900 K": 6.6}, "doping_at_that_power_factor_per_cm3": {"300 K": 3e+19, "600 K": 2e+20, "900 K": 5e+20}, "seebeck_coefficient_at_that_power_factor_microvolt_per_K": {"300 K": -164, "600 K": -165, "900 K": -176}, "gap_of_these_bands_eV": 6.47}, "structure": {"cell": {"a": 6.732, "b": 9.926, "c": 10.116, "alpha": 76.09, "beta": 82.74, "gamma": 72.88}, "sites": [["Ba", "2i", 0.2279, 0.4775, 0.2097], ["Ba", "2i", 0.2477, 0.0219, 0.278], ["B", "2i", 0.0142, 0.7686, 0.4742], ["B", "2i", 0.1356, 0.2497, 0.9798], ["B", "2i", 0.2164, 0.7069, 0.8839], ["B", "2i", 0.2365, 0.5045, 0.5308], ["B", "2i", 0.247, 0.1071, 0.6979], ["B", "2i", 0.2698, 0.9905, 0.9532], ["B", "2i", 0.2727, 0.7991, 0.6299], ["B", "2i", 0.3008, 0.3894, 0.7828], ["B", "2i", 0.3577, 0.2436, 0.4765], ["B", "2i", 0.5038, 0.729, 0.0108], ["O", "2i", 0.0509, 0.1337, 0.6602], ["O", "2i", 0.0706, 0.6654, 0.9774], ["O", "2i", 0.1343, 0.0976, 0.0087], ["O", "2i", 0.121, 0.6242, 0.4482], ["O", "2i", 0.1603, 0.3117, 0.8327], ["O", "2i", 0.1564, 0.7767, 0.7538], ["O", "2i", 0.1668, 0.2311, 0.4301], ["O", "2i", 0.1674, 0.8293, 0.5153], ["O", "2i", 0.2491, 0.498, 0.6675], ["O", "2i", 0.2949, 0.2629, 0.0552], ["O", "2i", 0.3216, 0.0087, 0.8155], ["O", "2i", 0.3642, 0.8659, 0.0396], ["O", "2i", 0.3462, 0.3953, 0.4693], ["O", "2i", 0.3976, 0.1577, 0.6145], ["O", "2i", 0.4157, 0.6702, 0.9194], ["O", "2i", 0.4742, 0.8022, 0.6258], ["O", "2i", 0.469, 0.374, 0.8519]], "relaxed_in": "r²SCAN", "starting_structure": "a measured one from the Crystallography Open Database"}, "ground_state": {"method": "r²SCAN", "program": "dft", "energy_above_hull_meV_per_atom": 0, "magnetic_order": "none"}, "notes_on_the_results": {"notes": ["The bands have a gap of 6.47 eV, against a gap of 6.47 eV without spin–orbit coupling.", "Within 0.3 eV of their bottom, the conduction bands have minima at Γ (one valley) and at Γ (one valley, 0.17 eV higher).", "The sums count the calculated bands' states within 1.2 eV of the band edges, with BoltzTraP2's limit on the Fermi function's argument (fd._FD_XMAX) set to 60. For the second set, our script finds the mean squared velocity at each energy in bins of 0.005 meV, on up to eight randomly shifted k-meshes.", "BoltzTraP2 interpolated the bands from 182 k-points that symmetry leaves distinct, and misses further points near the edges by about 2 meV. The crystal's lattice planes lie up to 9.8 Å apart, so each k-point near a band edge was put on a line of 12 across the zone, at right angles to those planes. As a check, the sums were repeated with lines of half as many, and with a Fourier series that is smoother from one line to the next, each time with other random shifts. That changes the given tables of Seebeck coefficients and conductivities by 5% or less, with a coefficient's size taken as at least 86 μV/K and at most 500. Any that it changes by over 5%, or doesn't give, is null, as is an axis's coefficient wherever its conductivity is. So is any mass or power factor that rests on one, or itself changes by over 10%, or whose best doping isn't settled."]}, "run_times": {"this_property": ["r²SCAN+SOC single point with band energies, 2 runs (58 atoms, 18 k-points): 82 s (bands at 47 k-points) and 2.4 min (bands at 37 k-points) on 16 vCPUs.", "r²SCAN+SOC single point with band energies, 2 runs (58 atoms, 18 k-points, bands at 72 k-points): 5.2 to 11 min each on 16 vCPUs (Intel Xeon).", "BoltzTraP2, band interpolation and Boltzmann transport, 3 runs (58 atoms, 29 bands): from 34 s (92 irreducible k-points) to 38 s (182 irreducible k-points) on 4 vCPUs (Intel Xeon), summing to 1.8 min.", "BoltzTraP2, band interpolation and search for valleys (58 atoms, 29 bands, 44 irreducible k-points): 3 s on 4 vCPUs (AMD EPYC).", "Together these used 5.5 vCPU-hours."]}}